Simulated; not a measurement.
{"formula": "TiW", "space_group": "P2_1/m", "property": "relaxed structure and formation energy", "method": {"name": "r²SCAN", "program": "our DFT code", "known_error": "On alloys and other crystals with few anions or none in our tests, it missed measured formation enthalpies by 0.05 eV per atom and volumes by 1.5% on average. Its competing phases and elements may have used one too. Put on one zero, their energies agreed within 0.13 meV per atom in nine of ten, but about one magnetic run in fifty ended in another state."}, "notes": ["A learned potential took the relaxation's first steps, and DFT finished it. No distortion of lower symmetry was looked for, except any that an order of spins or orbitals brings, so the crystal may be unstable against one.", "The values with spin–orbit coupling rest on a further run, with no atom moved and the spins started along c. All the others leave it out. In our tests on six compounds, our DFT code and VASP differed by 0.01 eV per atom on average in the coupling's effect on the formation energy.", "The hull is built from a list of measured and predicted phases of these elements, in the same method. Most of those were relaxed by a learned potential and then loosely by DFT, which in a few left the potential's cell as it was.", "In our tests the cohesive energies of 22 transition metals missed by 0.4 eV per atom on average, and a compound carries its elements' errors in proportion.", "The states at the Fermi level are averaged over about 0.1 eV.", "The formation energy is relative to ω-Ti (lower in r²SCAN than its usual form) and bcc W."], "caution": "Some of these results are doubtful; see the notes after them.", "structure": {"cell": {"a": 2.747, "b": 4.503, "c": 5.299, "beta": 100.42}, "sites": [["Ti", "2e", 0.1435, 0.25, 0.3751], ["W", "2e", 0.6064, 0.25, 0.8809]], "relaxed_in": "r²SCAN", "before_relaxation": {"source": "a calculated one from the Alexandria database", "space_group": "P2_1/m", "cell": {"a": 2.785, "b": 4.503, "c": 5.29, "beta": 101.23}, "sites": [["Ti", "2e", 0.1467, 0.25, 0.3754], ["W", "2e", 0.6072, 0.25, 0.8808]]}}, "values": {"formation_energy_eV_per_atom": -0.005, "energy_above_hull_meV_per_atom": 48, "cohesive_energy_eV_per_atom": 6.33, "band_gap_eV": 0.0, "states_at_fermi_level_per_eV_per_atom": 0.95, "unenhanced_sommerfeld_coefficient_mJ_per_K2_per_mol_of_atoms": 2.24, "density_g_per_cm3": 11.94, "volume_Å3_per_atom": 16.12, "magnetic_order": "antiferromagnetic", "kind_of_order_is_decided_in_this_method": false, "net_moment_μB_per_formula_unit": 0.0, "formation_energy_with_spin_orbit_eV_per_atom": 0.005, "band_gap_with_spin_orbit_eV": 0.0, "states_at_fermi_level_with_spin_orbit_per_eV_per_atom": 0.95, "dimensions_of_bonding": 3, "is_polar": false, "nearest_neighbours_Å": {"W–W": 2.7, "Ti–Ti": 2.75}, "neighbours": {"Ti": "6 Ti (2 at 2.75, 2 at 2.80 and 2 at 3.12 Å) and 8 W at 2.75 to 3.28 Å", "W": "6 W (2 at 2.70, 2 at 2.75 and 2 at 3.22 Å) and 8 Ti at 2.75 to 3.28 Å"}, "lowest_mixture_of_other_formulas": [{"formula": "TiW4", "space_group": "R-3m", "share_of_atoms": 0.625, "formation_energy_eV_per_atom": -0.085, "structure_is_from": "our own calculations"}, {"formula": "Ti", "share_of_atoms": 0.375}], "energy_above_that_mixture_meV_per_atom": 48}, "notes_on_the_results": {"notes": ["Another structure of this formula, one from OQMD in space group Cmmm, lies 3 meV per atom below the crystal, which counts as a tie, and has nearly the same volume.", "The magnetic order is undecided, since the lowest states are too close to rank with confidence. DFT often gives a metal weak moments that the real one lacks, so this one's may not be real."]}, "run_times": {"relaxation_and_ground_state": ["The learned potential PET-MAD, first guess at the structure, which DFT may not use (4 atoms): 9 s on 4 vCPUs (AMD EPYC).", "Our DFT code, r²SCAN single point, 13 runs: from 8 s (4 atoms, 500 k-points, light settings) to 23 s (8 atoms, 264 k-points, spin-polarised, light settings) on 4 vCPUs (AMD EPYC), summing to 3.4 min.", "Our DFT code, r²SCAN relaxation (4 atoms, 588 k-points, 7 steps): 17 s on 4 vCPUs (AMD EPYC).", "Our DFT code, r²SCAN relaxation, 3 runs (4 atoms): from 23 s (588 k-points, spin-polarised, 7 steps) to 88 s (3,420 k-points, spin-polarised, 8 steps) on 16 vCPUs (AMD EPYC), summing to 2.3 min.", "Our DFT code, r²SCAN single point with band energies (4 atoms, 3,420 k-points, bands at 910 k-points, spin-polarised): 47 s on 16 vCPUs (AMD EPYC).", "Our DFT code, r²SCAN single point with density of states (4 atoms, 2,304 k-points, spin-polarised): 39 s on 16 vCPUs (AMD EPYC).", "Our DFT code, r²SCAN+SOC single point with density of states (4 atoms, 2,304 k-points): 4.8 min on 16 vCPUs (AMD EPYC).", "Together these used 2.5 vCPU-hours."]}}